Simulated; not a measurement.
{"formula": "Mg3CdTe4", "space_group": "P-43m", "property": "a dopant's or impurity's charge states, levels and formation energy", "of": {"defect": "Ca on Mg's site"}, "series": ["Guests on Mg's site in Mg3CdTe4 (P-43m)", "Ca on Mg's site in different crystals"], "results": {"r²SCAN+rVV10": {"method": {"name": "r²SCAN+rVV10 supercell at one k-point, searched from several starting structures in PBEsol, corrected for its size, and set against HSE06's band edges, with the energies of the states that are stable or nearly so from a larger supercell of 96 atoms", "program": "VASP 6.6.1 for the supercells and the alignment of the band edges, and our DFT code for the host's permittivities, gap in HSE06 and competing phases, with our own scripts for the search, the relaxations and the size correction", "known_error": "As it's run here, against 16 measured levels of s and p elements on a site (12 in Si or Ge), this method was 0.09 eV off on average, or 7% of the gap (34% at worst), where guessing mid-gap is 31% off. That passed our mark. It gave no value for 2 more. The tests of the method as it's run here weren't blind: the calculation, and our rules for which values count, were refined after results on those cases had been seen, though nothing was fitted to them. Formation energies were checked only for 8 interstitial 3d metals in Si, and were 0.43 eV (16%) from measured ones on average, and mostly too low.", "formation_energies": "They are VASP's, all lowered by 0.03 eV, which is our DFT code's difference from it on single points at a charge of 0, each with its own elements. That is because VASP's PAW files here are lighter."}, "values": {"host_band_gap_in_HSE06_eV": 2.75, "stable_charges": [0], "transition_levels": [], "formation_energy_with_fermi_level_at_valence_band_top_eV": {"+2": 1.56, "0": 0.89}, "formation_energy_with_fermi_level_in_mid_gap_eV": 0.89, "growth_for_these_energies": {"favours_the_defect": "most", "chemical_potentials_from_elements_at_0_K_eV": {"Ca": -2.79, "Mg": -1.02}, "in_equilibrium_with": ["solid MgTe from the Materials Project", "solid CaTe from the Materials Project"]}}, "bader_charges": {"method": "Bader's partition of r²SCAN+rVV10's density in our DFT code, on VASP's structures and spins, in units of e. They are usually much smaller than formal charges.", "by_the_cell's_charge": {"0": {"guest": 1.46, "atom_that_it_replaces": 1.6, "nearest_neighbours": [{"element": "Te", "count": 4, "mean_charge": -1.32, "in_the_perfect_crystal": -1.36}]}}}, "second_code": {"method": "Our DFT code repeated the stable states in r²SCAN+rVV10 as single points on VASP's structures and spins, with its own PAW files and its own energies of the elements. It then searched each for a lower electronic state, with the spin free and the atoms held. The structures, the band edges, any change in a larger supercell and any hydrogen-like estimate are taken from the first calculation, so those aren't checked.", "formation_energy_from_the_elements_in_mid_gap": {"VASP_eV": -0.86, "dft_eV": -0.89, "difference_as_percent": -3.1}, "search_by_charge": {"0": "It found no state more than 0.05 eV lower."}}}, "HSE06": {"method": {"name": "HSE06 supercell at one k-point, with the atoms relaxed from where r²SCAN+rVV10 left them after a search in PBEsol, and corrected for its size, with r²SCAN+rVV10's changes of energy in a larger supercell of 96 atoms", "program": "Our DFT code, after the semilocal runs in VASP 6.6.1, with our own scripts for the search, the relaxations and the size correction", "known_error": "As it's run here, against 18 measured levels of s and p elements on a site (13 in Si or Ge), this method was 0.08 eV off on average, or 9% of the gap (36% at worst), and mostly too high, where guessing mid-gap is 32% off. That passed our mark. The tests of the method as it's run here weren't blind: the calculation, and our rules for which values count, were refined after results on those cases had been seen, though nothing was fitted to them."}, "values": {"host_band_gap_eV": 2.75, "stable_charges": [0], "transition_levels": []}}, "DD-RSH-CAM": {"method": {"name": "DD-RSH-CAM supercell at one k-point, with the atoms relaxed from where r²SCAN+rVV10 left them after a search in PBEsol, and corrected for its size, with r²SCAN+rVV10's changes of energy in a larger supercell of 96 atoms", "program": "Our DFT code, after the semilocal runs in VASP 6.6.1, with our own scripts for the search, the relaxations and the size correction", "known_error": "As it's run here, against 16 measured levels of s and p elements on a site (13 in Si or Ge), this method was 0.10 eV off on average, or 10% of the gap (42% at worst), and mostly too high, where guessing mid-gap is 31% off. That passed our mark. It gave no value for 2 more. The tests of the method as it's run here weren't blind: the calculation, and our rules for which values count, were refined after results on those cases had been seen, though nothing was fitted to them."}, "values": {"host_band_gap_eV": 3.36, "stable_charges": [2, 0], "further_charges_may_be_stable": true, "transition_levels": [{"charges": "+2/0", "above_valence_band_eV": 0.01, "below_conduction_band_eV": 3.35}]}}}, "agreement": "The functionals r²SCAN+rVV10, HSE06 and DD-RSH-CAM disagree on whether this defect can turn positive (a donor level): in r²SCAN+rVV10 and HSE06 it is stable at a charge of 0; in DD-RSH-CAM at +2 and 0. A level counts here however deep it is, and needn't dope the crystal. Further charges may be stable in DD-RSH-CAM. No level has a value in two of them. These results aren't independent: the hybrids start from r²SCAN+rVV10's structures and spins, or from each other's, and try no other charge, and r²SCAN+rVV10 takes HSE06's band edges.", "formation_energy_from_the_elements_in_mid_gap": {"about": "The guest comes from its element at 0 K, and any atom that it replaces returns to its own, so no compound limits their chemical potentials. The Fermi level is in the middle of HSE06's gap, and each method has its own lowest charge there. The elements have r²SCAN's structures and magnetic orders in each method, but for weak moments and moves worth under 0.05 eV, and any change that r²SCAN found in a larger supercell is added in each. Unless it's noted otherwise, the r²SCAN and rev-vdW-DF2 values are VASP's, shifted by our DFT code's difference from it on single points in r²SCAN. The HSE06 value comes from the same code and supercells as its levels, with no dispersion forces. The rev-vdW-DF2 value comes from single points in VASP on r²SCAN's structures and spins, at each charge within 0.5 eV of the lowest in r²SCAN. HSE06's and rev-vdW-DF2's formation energies haven't been checked against measurements.", "r²SCAN+rVV10": {"program": "VASP, shifted towards our DFT code", "charge": 0, "energy_eV": -0.89}, "HSE06": {"program": "our DFT code", "charge": 0, "energy_eV": -0.81, "by_charge_with_fermi_level_at_valence_band_top_eV": {"0": -0.81}}, "rev-vdW-DF2": {"program": "VASP, shifted towards our DFT code", "charge": 0, "energy_eV": -0.74}, "agreement": {"on_the_sign": "they agree", "spread_eV": 0.15, "spread_as_percent_of_the_mean_size": 18}}, "explaining_quantities": {"about": "These are for the first supercell, and the charges that came out stable, except those whose energy is only an estimate. Each functional relaxes from the last one's structure, and stops once it's predicted to gain under 8 meV more (16 in r²SCAN, after its first step), so distances may be a few hundredths of an Å off its own minimum, or still the last one's. One k-point can split bonds that should be equal, by as much as 6% for a soft centre in a narrow gap, and so a splitting of that size doesn't show a real distortion. A guest's move off its site may be false too. Orbitals are Kohn–Sham ones at the supercell's one k-point, which misses the band edges, and count from that functional's own valence-band top with no correction for the cell's charge, so they aren't transition levels. The nearest atoms needn't all be bonded.", "host_band_edges_on_r²SCAN+rVV10's_structure_with_the_mean_potentials_aligned": {"r²SCAN+rVV10": {"valence_band_top_eV": 0.0, "conduction_band_bottom_eV": 2.4}, "HSE06": {"valence_band_top_eV": -0.29, "conduction_band_bottom_eV": 2.46}}, "host_static_permittivity_in_r²SCAN_principal_values": [7.9, 7.9, 7.9], "r²SCAN+rVV10": {"moments_and_shares": "within VASP's atomic spheres", "nearest_atoms_of_the_replaced_atom_Å": {"Te": [2.79, 2.78, 2.79, 2.79]}, "by_charge": {"0": {"no_atom_moved_in_this_functional": true, "nearest_atoms_Å": {"Te": [2.99, 2.99, 2.99, 2.99]}, "guest_off_its_site_Å": 0.03, "largest_move_of_a_host_atom_Å": 0.22, "the_cell's_moment_μB": 0, "highest_filled_orbital": {"eV": -0.27, "percent_on_the_guest": 2}, "lowest_empty_orbital": {"eV": 3.13, "percent_on_the_guest": 1}}}}, "HSE06": {"moments_and_shares": "Hirshfeld's and Voronoi's, in our DFT code", "nearest_atoms_of_the_replaced_atom_Å": {"Te": [2.79, 2.78, 2.79, 2.79]}, "by_charge": {"0": {"nearest_atoms_Å": {"Te": [3.01, 3.01, 3.01, 3.02]}, "guest_off_its_site_Å": 0.02, "largest_move_of_a_host_atom_Å": 0.25, "the_cell's_moment_μB": 0, "highest_filled_orbital": {"eV": -0.28, "percent_on_the_guest": 2}, "lowest_empty_orbital": {"eV": 3.59, "percent_on_the_guest": 1}}}}, "DD-RSH-CAM": {"moments_and_shares": "Hirshfeld's and Voronoi's, in our DFT code", "nearest_atoms_of_the_replaced_atom_Å": {"Te": [2.78, 2.78, 2.78, 2.78]}, "by_charge": {"+2": {"nearest_atoms_Å": {"Te": [2.93, 2.94, 3.05, 3.1]}, "guest_off_its_site_Å": 0.8, "largest_move_of_a_host_atom_Å": 0.96, "the_cell's_moment_μB": 0, "highest_filled_orbital": {"eV": -0.3, "percent_on_the_guest": 4}, "lowest_empty_orbital": {"eV": 2.46, "percent_on_the_guest": 2}}, "0": {"nearest_atoms_Å": {"Te": [3.02, 3.02, 3.02, 3.02]}, "guest_off_its_site_Å": 0.02, "largest_move_of_a_host_atom_Å": 0.26, "the_cell's_moment_μB": 0, "highest_filled_orbital": {"eV": -0.29, "percent_on_the_guest": 2}, "lowest_empty_orbital": {"eV": 4.22, "percent_on_the_guest": 1}}}}}, "structure": {"host": {"relaxed_in": "r²SCAN+rVV10", "relaxed_by": "our DFT code", "cell": {"a": 6.458}, "sites": [["Mg", "3c", 0, 0.5, 0.5], ["Cd", "1a", 0, 0, 0], ["Te", "4e", 0.2529, 0.2529, 0.2529]], "starting_structure": "an ordered model of a disordered alloy, made by putting other elements into a structure from the Materials Project or the Crystallography Open Database and relaxing it with the learned potential PET-OMat"}, "defect_in_r²SCAN+rVV10": {"supercell_vectors_Å": [[6.458, -6.458, 6.458], [6.458, -6.458, -6.458], [6.458, 12.917, 0.0]], "the_16_nearest_atoms_from_the_guest_by_charge_Å": {"0": [["Te", 1.78, 1.69, 1.7], ["Te", -1.76, -1.73, 1.68], ["Te", -1.75, 1.69, -1.74], ["Te", 1.74, -1.72, -1.72], ["Cd", 0.0, 3.24, 3.26], ["Mg", -3.28, 3.23, -0.03], ["Mg", -3.27, -0.04, 3.26], ["Mg", 3.28, 3.25, -0.01], ["Cd", 0.01, 3.25, -3.29], ["Mg", 3.28, -0.02, 3.27], ["Mg", 3.27, -3.28, -0.02], ["Cd", -0.01, -3.3, 3.25], ["Mg", 3.27, -0.03, -3.28], ["Mg", -3.27, -0.02, -3.29], ["Mg", -3.27, -3.3, -0.01], ["Cd", 0.0, -3.3, -3.29]]}}}, "notes": {"on all the methods": ["Charges from +2 to −2 were calculated, in a supercell of 48 atoms whose images lie 11.2 Å apart. There, at one mean-value k-point, away from Γ, VASP relaxed 22 defect structures with PBEsol, and then, with r²SCAN+rVV10, the best at each charge that the defect held. A relaxation stops, often at its first step in the second functional, once it is predicted to gain under 4 meV more in the first or 8 meV in the second (16 after its first step), and that gain is counted. One that runs out of steps may have up to 50 meV left. The size correction (after Kumagai and Oba) uses a static permittivity of 7.9. Of the structures in PBEsol, 4 began from random distortions, at a charge of 0. Where PBEsol left other forms near the best there, the lowest few were relaxed in r²SCAN+rVV10 too. Last, one in PBEsol began from the best structure of a nearby charge. That stage found no clearly lower state that is counted.", "An electron that might trap itself beside it wasn't sought.", "Only the nearest neighbours are listed, so longer bonds may be left out.", "Every value leaves out spin–orbit coupling, which in r²SCAN+rVV10 narrows the host's gap by 0.26 eV (11%).", "The host was relaxed with its symmetry kept. On a coarser k-mesh that both codes took, VASP's gap with the supercell's PAW files differs from our DFT code's in HSE06 by −0.081 eV (−3.0%), and in DD-RSH-CAM by −0.085 eV (−2.5%). The conduction-band bottom is set by our DFT code's gap, so depths below it from VASP's cells would change by as much against VASP's own.", "DD-RSH-CAM's share of exact exchange comes from the electronic permittivity in r²SCAN, and wasn't made self-consistent. Fitted to the screening in the random-phase approximation on r²SCAN's bands, its inverse range is 1.11 Å⁻¹.", "The search can still miss a lower structure. In 91 settled defects of a random sample, twelve further random starting structures at each charge that they held lowered the least energy at some Fermi level by over 0.1 eV in 11, in r²SCAN's first supercell. The median of those falls was 0.4 eV (17% of the gap), and the largest 1.9 eV. Counting unstable charges too, 27 of 424 states fell by over 0.1 eV. This record's values include no such further random structures.", "To scale any error here, 0.1 eV is 3.6% of this crystal's gap in HSE06. The tests and other runs of ours that the methods' notes cite mostly used earlier builds of the programs."], "on r²SCAN+rVV10": ["Aligned by the mean electrostatic potential, HSE06's valence-band top lies 0.29 eV below r²SCAN+rVV10's, and its conduction-band bottom 0.06 eV above r²SCAN+rVV10's, whose gap is 2.40 eV with the supercell's settings. Unless it is said below, a deep level stays put while those edges move, so its depth changes by that edge's shift.", "With r²SCAN+rVV10, VASP also relaxed the states that are stable or nearly so in a larger supercell, of 96 atoms whose images lie 15.8 Å apart, and corrected them likewise. That changed their energies by 0.00 eV at 0. The results include those changes, while the structures are the first cell's. Any other charge takes the change of the nearest one that was repeated. Counting from the valence-band top, the first cell alone gave no level in the gap.", "The defect is neutral at every Fermi level, with no level in the gap. No positive state was found to be stable in the gap (though the crossing (+2/0) lies only 0.34 eV inside the valence band).", "At a charge of 0, it has 4 Te at 2.99 Å, where Mg had 4 Te at 2.79 Å.", "At a charge of +2 it or the atoms near it can rearrange, but the best such structure that was found misses being stable by 0.67 eV where it comes nearest: it has 4 Te at 2.95 to 3.10 Å, where Mg had 4 Te at 2.79 Å, and lies 0.8 Å off the site, and 2 Te atoms have moved 0.8 to 0.9 Å off their sites, and two Te have formed a bond of 2.87 Å.", "These energies put the crystal 1 meV per atom above its competing phases of other formulas, which is within the functional's error, so it is taken as level with them, which narrows the chemical potentials' range or fixes them.", "HSE06 often makes so wide a gap too narrow, by a few tenths of an eV or, in the widest, by over 2 eV, so levels may lie further from one edge or both than is given, and one just inside the true gap may be missed. The edges' error also passes into the formation energies of charged states, and of those with a shallow or localised carrier.", "The chemical potentials rest on energies at 0 K in r²SCAN+rVV10, by our DFT code, of the elements, the host and any competing phases, each relaxed within its symmetry and searched for lower magnetic states in small cells. Those phases were picked from lists of known and predicted crystals by earlier calculations and learned potentials' estimates, so one may have been missed. Unmeasured cells that seem to be only the host with a little of the guest weren't counted.", "The formation energy depends only on the difference between the two chemical potentials, and other pairs may give the same."], "on HSE06": ["Our DFT code then relaxed the perfect cell and two of the defect's structures in HSE06, on the same lattice but without dispersion forces. The perfect cell's atoms hardly moved. The valence-band top and the gap of 2.75 eV are HSE06's by our DFT code for the crystal's own cell, whose atoms were relaxed likewise, but on a k-mesh and with its symmetry kept. That hardly changed the gap.", "At each structure's end our DFT code searched for a lower electronic state, with the net spin free. The atoms were held in that search, so it can miss a state that is lower only once they have moved. For the states that count it found none more than 0.03 eV lower.", "With r²SCAN+rVV10, VASP also relaxed the states that are stable or nearly so in a larger supercell, of 96 atoms whose images lie 15.8 Å apart, and corrected them likewise. That changed their energies by 0.00 eV at 0. HSE06 wasn't run in that cell, and its energies at those charges are given the same changes. Any other charge takes the change of the nearest one that was repeated.", "The defect is neutral at every Fermi level, with no level found in the gap. No positive state was found to be stable in the gap (though the crossing (+2/0) lies only 0.25 eV inside the valence band). No negative state was found to be stable in the gap.", "Counting from the valence-band top, the study from r²SCAN+rVV10's energies, in the same gap, has no level in the gap.", "At a charge of 0, it has 4 Te at 3.01 Å, where Mg had 4 Te at 2.79 Å.", "At a charge of +2 it can rearrange, but the best such structure that was found misses being stable by 0.49 eV where it comes nearest: it has 4 Te at 2.93 to 3.10 Å, where Mg had 4 Te at 2.79 Å, and lies 0.8 Å off the site, and 2 Te atoms have moved 0.9 to 1.0 Å off their sites, and two Te have formed a bond of 2.81 Å.", "The defect's own relaxation in HSE06 gained 0.02 eV at +2 and 0.00 eV at 0.", "HSE06 often makes so wide a gap too narrow, by a few tenths of an eV or, in the widest, by over 2 eV, so levels may lie further from one edge or both than is given, and one just inside the true gap may be missed."], "on DD-RSH-CAM": ["Our DFT code then relaxed the perfect cell and two of the defect's structures in DD-RSH-CAM, on the same lattice but without dispersion forces. The perfect cell's atoms moved by up to 0.01 Å, which gained 0.00 eV, and the defect's structures were given the same moves beforehand. The valence-band top and the gap of 3.36 eV are DD-RSH-CAM's by our DFT code for the crystal's own cell, whose atoms were relaxed likewise, but on a k-mesh and with its symmetry kept. That narrowed the gap by 0.01 eV. DD-RSH-CAM's share of exact exchange falls from 100% at short range to 18% at long range, which is the inverse of the crystal's electronic permittivity, and is half way between at 0.4 Å.", "At each structure's end our DFT code searched for a lower electronic state, with the net spin free. The atoms were held in that search, so it can miss a state that is lower only once they have moved. For the states that count it found none more than 0.03 eV lower.", "With r²SCAN+rVV10, VASP also relaxed the states that are stable or nearly so in a larger supercell, of 96 atoms whose images lie 15.8 Å apart, and corrected them likewise. That changed their energies by 0.00 eV at 0. DD-RSH-CAM wasn't run in that cell, and its energies at those charges are given the same changes. Any other charge takes the change of the nearest one that was repeated.", "As the Fermi level rises through the gap, the defect's charge goes from +2 to 0. (+2/0) lies 0.01 eV above the valence-band top and 3.35 eV below the conduction-band bottom. It takes more than one electron at once, and there the charge +1 lies at most 0.01 eV higher (which is what a free hole adds to the charge of 0), so the size of any negative U isn't known. No negative state was found to be stable in the gap.", "Counting from the valence-band top, the study from r²SCAN+rVV10's energies, in HSE06's gap of 2.8 eV, has no level in the gap.", "At a charge of 0, it has 4 Te at 3.02 Å, where Mg had 4 Te at 2.78 Å. At a charge of +2, it has 4 Te at 2.93 to 3.10 Å, where Mg had 4 Te at 2.78 Å, and lies 0.8 Å off the site, and 2 Te atoms have moved 0.9 to 1.0 Å off their sites, and two Te have formed a bond of 2.79 Å.", "The defect's own relaxation in DD-RSH-CAM gained 0.02 eV at +2 and 0.01 eV at 0.", "That near the valence-band top, and at so high a charge, (+2/0) may not lie in the gap at all, given the error of the correction for the cell's size.", "This Ca has no valence electron left to give once the defect's charge is 0, so at +2 the further holes are on the host's atoms."]}, "run_times": ["HSE06 single point, with a search for lower states, in our DFT code (48 atoms): 160 s on 8 vCPUs (AMD EPYC).", "HSE06 relaxation, with a search for lower states, in our DFT code, 3 runs (48 atoms): 78 to 349 s each on 8 vCPUs (AMD EPYC, Intel Xeon).", "HSE06 band edges of the host in our DFT code (8 atoms): 6 s on 16 vCPUs (AMD EPYC).", "HSE06 relaxation of the host's own cell in our DFT code (8 atoms): 12 s on 8 vCPUs (Intel Xeon).", "HSE06 band edges of the host in our DFT code (8 atoms): 13 s on 8 vCPUs (Intel Xeon).", "DD-RSH-CAM single point, with a search for lower states, in our DFT code (48 atoms): 216 s on 8 vCPUs (AMD EPYC).", "DD-RSH-CAM relaxation, with a search for lower states, in our DFT code, 3 runs (48 atoms): 153 to 394 s each on 8 vCPUs (AMD EPYC, Intel Xeon).", "DD-RSH-CAM band edges of the host in our DFT code (8 atoms): 9 s on 16 vCPUs (AMD EPYC).", "DD-RSH-CAM relaxation of the host's own cell in our DFT code (8 atoms): 51 s on 8 vCPUs (Intel Xeon).", "DD-RSH-CAM band edges of the host in our DFT code (8 atoms): 52 s on 8 vCPUs (Intel Xeon).", "HSE06 single point of a reference in our DFT code, 2 runs (1 to 2 atoms): 12 to 17 s each on 8 vCPUs (AMD EPYC).", "r²SCAN+rVV10 single point, with a search for lower states, in our DFT code, 2 runs (48 atoms): 67 to 113 s each on 8 vCPUs (Intel Xeon).", "r²SCAN+rVV10 single point of a reference in our DFT code, 2 runs (1 to 2 atoms): 3 to 4 s each on 8 vCPUs (AMD EPYC)."]}